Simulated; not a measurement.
{"material": "amorphous SiO₂/largely crystalline HfO₂ with an oxide layer of 75% Li and 25% Ta", "family": "dipole layers between amorphous silica and largely crystalline hafnia", "design": {"dopant": "Ta", "codopant": "Li", "share": 75}, "added_cations_1e14_per_cm2": {"Li": 5.44, "Ta": 1.81}, "method": "Learned potentials made this structure. NEP89 quenched the two films, and PET-MAD relaxed them, and then, with every mass set to 25 u, melted the middle of the stack at 5000 K, held it at 3200 K for 4.5 ps, cooled it to 1400 K in 9 ps and then to 100 K, and relaxed it. r²SCAN at 500 eV (PAW, Γ point, dipole correction) then relaxed it for up to 12 steps, towards 0.12 eV/Å. Atoms tagged 0 stayed where the potentials put them, and those tagged 2 moved as one body. The undoped stacks' and crystalline oxides' values were calculated beforehand in the DFT code, with the same PAW files. A threshold shift is the vacuum step of a blank, which is the same stack with a layer of HfO₂, less this stack's.", "check_against_measurements": "This method missed its check: for six elements, differences between mean shifts were 0.32 V off, where 0.25 was allowed and predicting no change gives 0.44. That supports a large change's direction, and not its size. The other quantities are unchecked. No measured shift was compared for Li.", "limits": "There is no silicon channel, gate metal or fixed charge, and the layer was put at the interface by hand. The potentials have no explicit long-range electrostatics. PET-MAD's energies favour large dipoles more than r²SCAN's do, so it probably exaggerates differences between layers. The slab's free faces can set its gap. The melt's height is fixed by an assumed volume for each oxide, which the added thickness mostly repeats.", "note": "This is one small glass. Its step scatters from glass to glass by 0.6 to 1.2 V, depending on the layer, so only the mean of many is a prediction. A state's shares are as the DFT code divides it among the atoms, and another division would give other shares.", "zero_of_the_shifts": "The blank only adds HfO₂ to HfO₂, which should shift nothing, yet its vacuum step lies 0.26 ± 0.05 V from that of the stack with no layer, for an unknown cause. So the zero of these shifts is unsure by about that much, and those from the blank were mostly more negative than the measured ones.", "threshold_shift_of_all_cells_V": {"mean": -0.899, "standard_error": 0.077, "cells": 127, "mean_from_the_stack_with_no_layer": -0.644}, "r2SCAN": {"vacuum_step_hafnia_less_silica_eV": -0.752, "slab_gap_eV": 3.867, "highest_filled_state_shares": {"O": 0.93, "Si": 0.0, "Hf": 0.04, "Li": 0.02, "Ta": 0.01}, "lowest_empty_state_shares": {"O": 0.33, "Si": 0.01, "Hf": 0.13, "Li": 0.0, "Ta": 0.53}, "threshold_shift_V": -0.856, "largest_force_left_eV_per_angstrom": 0.324, "dopants": {"Li": {"effective_coordination_number": 2.97, "oxygen_bond_angstrom": 1.923, "share_of_its_oxygens_on_Si": 0.6, "share_of_its_oxygens_on_Hf": 0.73}, "Ta": {"effective_coordination_number": 5.82, "oxygen_bond_angstrom": 2.002, "share_of_its_oxygens_on_Si": 0.27, "share_of_its_oxygens_on_Hf": 0.64}}, "Si_O_Si_bridges": 42, "oxygens_on_one_Si": 12, "O_O_bonds": 0}, "structure_from_the_learned_potentials": {"cell_angstrom": [10.5, 10.5, 28.0], "elements": "O O O Si O Si O Si O O O Si Si O Si O Si O O Si O O O Si Si O O O Si Si O Si O Si O Si O Si O Si O O Si O Si O O O O Si O O O O O O O O O O Si O Si O Si O O O O O Si O Hf Hf O Hf O O O O O O Hf O Hf Hf O Hf O Hf O O O O O Hf Hf Hf O O Hf O Hf O O O O Hf Hf O O O Hf O O O Hf O O Hf O O O Hf O O O O O O Hf O Hf O O O Hf O O Hf O O Hf O O O Li Li Li Li Li O Li Ta O O Ta O O O", "tags": "1110100110100011111010010000001110010101011001001011010100111100100011102221121221221211112211121112121211212121221211222122212121112122121212211111111111111111", "positions_angstrom": [[2.855, 5.749, 10.014], [10.022, 9.375, 15.589], [4.635, 0.325, 9.897], [3.048, 6.274, 8.515], [5.979, 6.341, 10.112], [3.704, 4.766, 6.049], [3.866, 1.414, 7.56], [5.386, 9.724, 10.821], [2.769, 0.368, 12.635], [5.513, 8.206, 5.435], [7.85, 3.784, 14.002], [8.765, 9.824, 6.367], [5.03, 0.634, 8.377], [2.208, 0.648, 5.611], [2.637, 9.481, 11.762], [6.396, 10.431, 11.837], [5.669, 7.461, 9.014], [8.954, 0.533, 12.251], [8.4, 1.611, 9.912], [8.962, 6.721, 6.559], [1.784, 8.4, 12.549], [8.94, 5.704, 7.838], [10.147, 10.12, 5.523], [3.46, 4.44, 10.82], [7.987, 1.631, 8.354], [7.657, 6.452, 5.588], [0.04, 3.918, 8.996], [5.44, 9.821, 7.485], [5.764, 9.775, 5.878], [8.961, 4.293, 8.635], [4.226, 8.891, 11.623], [7.578, 0.021, 12.947], [1.262, 1.527, 8.835], [3.611, 1.467, 5.959], [2.461, 5.691, 5.446], [0.031, 5.548, 14.604], [8.666, 0.412, 7.557], [9.564, 1.002, 10.842], [1.766, 6.825, 7.693], [1.109, 10.428, 9.146], [6.324, 6.992, 7.632], [7.821, 4.415, 9.826], [6.51, 4.933, 10.648], [6.371, 1.542, 8.427], [6.106, 6.777, 6.027], [3.22, 2.589, 14.048], [8.414, 3.063, 7.705], [5.112, 5.533, 5.623], [2.181, 9.796, 10.199], [1.471, 6.856, 6.084], [6.206, 8.776, 9.797], [4.245, 0.399, 14.875], [4.819, 0.511, 5.283], [7.564, 6.443, 14.512], [8.879, 8.308, 6.964], [7.05, 5.295, 12.131], [3.632, 4.993, 7.67], [3.628, 3.132, 5.637], [3.195, 4.894, 12.311], [10.218, 10.272, 10.001], [2.867, 0.997, 14.171], [9.607, 5.516, 13.231], [1.202, 9.896, 6.029], [1.726, 8.403, 5.55], [7.996, 5.294, 13.443], [1.096, 9.805, 7.634], [4.09, 7.516, 8.713], [7.354, 10.024, 5.551], [0.149, 2.203, 11.069], [2.456, 3.28, 10.28], [0.99, 2.806, 9.796], [10.402, 6.494, 5.817], [4.054, 9.262, 22.283], [9.311, 9.257, 22.295], [5.201, 0.509, 22.717], [7.986, 9.246, 18.496], [9.882, 1.894, 17.916], [0.275, 2.257, 20.899], [9.839, 9.802, 17.988], [5.527, 5.76, 20.898], [5.197, 4.011, 22.712], [1.576, 5.643, 14.188], [4.051, 5.758, 22.283], [8.057, 2.257, 20.712], [5.44, 0.519, 16.49], [1.392, 0.509, 21.181], [6.738, 3.91, 19.054], [0.246, 3.823, 17.415], [4.083, 4.088, 18.838], [7.797, 5.745, 18.521], [0.278, 9.258, 20.9], [8.052, 5.76, 20.712], [2.053, 0.498, 19.064], [4.634, 9.73, 17.708], [1.587, 2.16, 16.974], [1.387, 7.507, 21.177], [3.302, 4.649, 14.403], [2.938, 9.137, 18.562], [6.901, 7.572, 19.121], [2.761, 0.513, 22.656], [8.385, 8.192, 15.274], [10.454, 7.503, 22.71], [2.866, 2.297, 18.588], [5.197, 7.509, 22.714], [6.275, 5.782, 17.175], [3.648, 4.697, 16.467], [8.015, 0.509, 22.674], [2.848, 5.666, 18.456], [4.052, 2.258, 22.285], [8.958, 7.296, 17.682], [2.8, 5.755, 20.694], [3.876, 7.304, 18.289], [1.388, 4.007, 21.178], [2.806, 9.269, 20.695], [7.121, 0.491, 19.128], [5.532, 9.262, 20.904], [5.401, 3.927, 17.252], [5.776, 2.729, 15.554], [2.758, 4.01, 22.651], [9.309, 2.254, 22.295], [0.272, 5.756, 20.895], [10.16, 6.964, 15.331], [8.012, 7.509, 22.668], [6.642, 4.009, 21.194], [10.454, 4.005, 22.713], [4.633, 1.904, 17.69], [2.805, 2.256, 20.694], [7.369, 1.134, 16.832], [2.758, 7.511, 22.646], [1.69, 9.321, 16.975], [0.374, 7.76, 17.224], [9.316, 4.385, 18.648], [9.306, 5.755, 22.294], [7.078, 8.963, 16.611], [8.011, 4.008, 22.668], [8.061, 9.266, 20.713], [8.035, 2.291, 18.537], [10.458, 0.506, 22.715], [1.427, 7.611, 19.031], [6.647, 0.51, 21.198], [4.652, 5.979, 14.185], [5.531, 2.259, 20.904], [6.642, 7.51, 21.195], [1.568, 3.907, 19.019], [7.032, 1.077, 14.048], [1.519, 0.504, 14.93], [1.801, 6.501, 12.438], [5.556, 7.738, 17.719], [4.647, 7.014, 12.693], [5.205, 1.958, 13.946], [0.892, 9.304, 14.088], [1.165, 5.808, 17.253], [5.933, 6.223, 15.368], [0.272, 0.532, 16.574], [7.845, 9.098, 13.627], [7.785, 3.582, 16.834], [7.845, 2.433, 15.321], [5.088, 4.068, 10.63], [9.549, 1.509, 15.426], [10.237, 4.267, 15.527]]}, "structure_after_r2SCAN": {"cell_angstrom": [10.5, 10.5, 28.0], "elements": "O O O Si O Si O Si O O O Si Si O Si O Si O O Si O O O Si Si O O O Si Si O Si O Si O Si O Si O Si O O Si O Si O O O O Si O O O O O O O O O O Si O Si O Si O O O O O Si O Hf Hf O Hf O O O O O O Hf O Hf Hf O Hf O Hf O O O O O Hf Hf Hf O O Hf O Hf O O O O Hf Hf O O O Hf O O O Hf O O Hf O O O Hf O O O O O O Hf O Hf O O O Hf O O Hf O O Hf O O O Li Li Li Li Li O Li Ta O O Ta O O O", "tags": "1110100110100011111010010000001110010101011001001011010100111100100011102221121221221211112211121112121211212121221211222122212121112122121212211111111111111111", "positions_angstrom": [[2.86, 5.7, 10.013], [9.743, 9.168, 15.243], [4.59, 0.307, 9.868], [3.048, 6.274, 8.515], [5.981, 6.297, 10.088], [3.704, 4.766, 6.049], [3.866, 1.414, 7.56], [5.306, 9.679, 10.789], [2.71, 0.24, 12.594], [5.513, 8.206, 5.435], [7.96, 3.44, 13.659], [8.765, 9.824, 6.367], [5.03, 0.634, 8.377], [2.208, 0.648, 5.611], [2.581, 9.378, 11.695], [6.296, 10.421, 11.792], [5.668, 7.444, 9.018], [8.842, 0.391, 12.236], [8.379, 1.595, 9.914], [8.962, 6.721, 6.559], [1.706, 8.283, 12.426], [8.94, 5.704, 7.838], [10.147, 10.12, 5.523], [3.497, 4.343, 10.725], [7.987, 1.631, 8.354], [7.657, 6.452, 5.588], [0.04, 3.918, 8.996], [5.44, 9.821, 7.485], [5.764, 9.775, 5.878], [8.961, 4.293, 8.635], [4.148, 8.83, 11.521], [7.462, -0.167, 12.907], [1.195, 1.512, 8.85], [3.611, 1.467, 5.959], [2.461, 5.691, 5.446], [0.034, 5.321, 14.295], [8.666, 0.412, 7.557], [9.497, 0.935, 10.868], [1.766, 6.825, 7.693], [1.058, 10.41, 9.146], [6.324, 6.992, 7.632], [7.844, 4.395, 9.823], [6.448, 4.827, 10.504], [6.371, 1.542, 8.427], [6.106, 6.777, 6.027], [3.135, 2.324, 14.112], [8.414, 3.063, 7.705], [5.112, 5.533, 5.623], [2.139, 9.75, 10.145], [1.471, 6.856, 6.084], [6.196, 8.756, 9.79], [4.175, 0.104, 14.847], [4.819, 0.511, 5.283], [7.504, 6.057, 14.364], [8.879, 8.308, 6.964], [6.824, 5.069, 12.077], [3.632, 4.993, 7.67], [3.628, 3.132, 5.637], [3.567, 4.729, 12.264], [10.169, 10.236, 9.997], [2.781, 0.729, 14.166], [9.555, 5.324, 12.94], [1.202, 9.896, 6.029], [1.726, 8.403, 5.55], [7.989, 4.994, 13.231], [1.096, 9.805, 7.634], [4.09, 7.516, 8.713], [7.354, 10.024, 5.551], [0.078, 2.149, 11.095], [2.381, 3.242, 10.327], [0.92, 2.772, 9.829], [10.402, 6.494, 5.817], [3.764, 8.711, 22.091], [9.021, 8.706, 22.103], [4.91, -0.042, 22.525], [7.76, 8.677, 18.359], [9.659, 1.224, 17.793], [-0.016, 1.706, 20.707], [9.618, 9.134, 17.756], [5.236, 5.21, 20.706], [4.907, 3.461, 22.52], [1.569, 5.544, 13.85], [3.76, 5.208, 22.091], [7.766, 1.706, 20.52], [5.328, -0.088, 16.474], [1.102, -0.042, 20.989], [6.482, 3.362, 18.814], [-0.106, 3.354, 17.094], [3.764, 3.534, 18.772], [7.644, 5.161, 18.312], [-0.013, 8.708, 20.708], [7.762, 5.21, 20.52], [1.753, -0.043, 18.811], [4.413, 9.189, 17.635], [1.274, 1.797, 16.759], [1.096, 6.957, 20.985], [3.162, 4.41, 14.378], [2.672, 8.584, 18.364], [6.675, 7.013, 18.924], [2.47, -0.037, 22.464], [8.203, 7.891, 15.071], [10.164, 6.952, 22.518], [2.527, 1.788, 18.373], [4.906, 6.958, 22.522], [6.04, 5.204, 17.104], [3.278, 4.276, 16.457], [7.725, -0.042, 22.482], [2.505, 5.115, 18.307], [3.761, 1.708, 22.093], [8.623, 6.759, 17.346], [2.509, 5.204, 20.502], [3.574, 6.746, 18.191], [1.098, 3.456, 20.986], [2.515, 8.719, 20.504], [6.906, -0.049, 18.837], [5.242, 8.711, 20.712], [5.044, 3.416, 17.204], [5.806, 3.104, 15.237], [2.467, 3.459, 22.46], [9.018, 1.704, 22.103], [-0.018, 5.205, 20.703], [10.079, 6.691, 15.098], [7.721, 6.959, 22.477], [6.352, 3.459, 21.002], [10.163, 3.455, 22.521], [4.26, 1.437, 17.328], [2.514, 1.706, 20.502], [6.858, 1.324, 16.748], [2.467, 6.96, 22.454], [1.492, 8.672, 16.724], [0.112, 7.249, 17.104], [9.086, 3.697, 18.725], [9.016, 5.204, 22.102], [6.934, 8.827, 16.402], [7.72, 3.457, 22.476], [7.77, 8.716, 20.521], [7.922, 1.879, 18.448], [10.168, -0.045, 22.524], [1.142, 7.09, 18.878], [6.356, -0.041, 21.006], [4.563, 5.658, 14.434], [5.241, 1.708, 20.713], [6.351, 6.959, 21.003], [1.236, 3.358, 18.823], [6.91, 0.811, 14.085], [1.435, 0.13, 14.872], [2.053, 6.481, 12.272], [5.259, 6.938, 17.56], [5.069, 5.996, 12.794], [5.075, 1.801, 14.002], [0.874, 8.855, 14.054], [0.757, 5.276, 17.192], [6.079, 5.165, 15.252], [0.014, 0.114, 16.35], [7.619, 8.82, 13.448], [8.237, 3.491, 16.58], [7.678, 2.326, 15.162], [5.07, 3.952, 10.296], [9.34, 1.269, 15.344], [10.437, 3.953, 15.119]]}, "run_times": ["melt and quench of 2 cells with the learned potential PET-MAD, 64 runs (160 atoms): 2,686 to 5,239 s each on 4 vCPUs (AMD EPYC, Intel Xeon).", "r²SCAN relaxation, 127 runs (160 atoms): 99 to 911 s each on 16 vCPUs (AMD EPYC, Intel Xeon).", "HSE06 single point, 3 runs (160 atoms): 622 to 738 s each on 16 vCPUs (Intel Xeon)."]}